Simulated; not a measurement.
{"formula": "Ba3MgNb2O9", "space_group": "P-3m1", "property": "point defect", "of": {"defect": "Co on Mg's site"}, "method": {"name": "r²SCAN supercell at one k-point, searched from several starting structures in PBEsol, relaxed in VASP, given its energies by single points in our DFT code, corrected for its size, and set against HSE06's band edges", "program": "VASP 6.6.1 for the supercells' structures, with our DFT code for their energies, our DFT code for the band edges and the permittivity, and pydefect 0.10.1 for the correction", "known_error": "Twenty-nine levels of Ti to Cu, nearly all in tetrahedral semiconductors, were 0.2 eV from measured ones on average, but both in gaps of over 3.5 eV were 0.8 too high; formation energies were 0.5 eV off for Schottky and Frenkel pairs, nearly all in halides, and a like calculation of neutral oxygen vacancies was 0.8 eV off. All those tests but the oxygen vacancies' had VASP's energies for the supercells, and not our DFT code's. The cells weren't relaxed again in our DFT code, which would usually change the energies only slightly. A capture's relaxation and emission peak are more sensitive to that."}, "notes": ["Charges from +3 to −1 were calculated, in a supercell of 90 atoms whose images lie 10.0 Å apart. There, at one mean-value k-point, away from Γ, VASP relaxed 23 defect structures with PBEsol, and then, with r²SCAN, the best at each charge that the defect held. A relaxation stops, often at its first step in the second functional, once it is predicted to gain under 4 meV more in the first or 8 meV in the second, and that gain is counted. One that runs out of steps may have up to 50 meV left. The size correction (after Kumagai and Oba) uses a static permittivity of 27 to 45 by axis.", "Where Co has a partly filled d or f shell, its levels are less sure, since r²SCAN misplaces such a shell.", "No charge more positive than +3 was calculated, though it may reach one, so a level may be missing, and the formation energy too high. Only the nearest neighbours are listed, so longer bonds may be left out. In such a compound of Nb, HSE06's gap may be too wide as well as too narrow, and the levels' depths err with it. The edges' error also passes into the formation energies of charged states, and of those with a shallow or localised carrier.", "The remaining notes are on the crystal's structure and ground state.", "In a wide-gap oxide of Ti, V, Nb, Ta, Mo or W, the gap in r²SCAN is typically 0 to 15% below the measured edge of absorption, by our tests."], "values": {"host_band_gap_eV": 4.27, "stable_charges": [3, 2, 1, 0, -1], "further_charges_may_be_stable": true, "transition_levels": [{"charges": "+3/+2", "above_valence_band_eV": 1.16, "below_conduction_band_eV": 3.11}, {"charges": "+2/+1", "above_valence_band_eV": 1.41, "below_conduction_band_eV": 2.86}, {"charges": "+1/0", "above_valence_band_eV": 1.98, "below_conduction_band_eV": 2.29}, {"charges": "0/-1", "above_valence_band_eV": 3.62, "below_conduction_band_eV": 0.65}], "formation_energy_with_fermi_level_at_valence_band_top_eV": {"+3": -4.56, "+2": -3.4, "+1": -1.99, "0": -0.01, "-1": 3.61}, "formation_energy_with_fermi_level_in_mid_gap_eV": -0.01, "growth_for_these_energies": {"favours_the_defect": "most", "chemical_potentials_from_elements_at_0_K_eV": {"Co": -0.89, "Mg": -4.76}, "in_equilibrium_with": ["solid Ba₃CoNb₂O₉ from the Materials Project"]}, "unpaired_electrons": {"+3": 2, "+2": 3, "+1": 4, "0": 3, "-1": 2}, "capture_of_a_carrier": {"charge_before": 1, "captures": "electron", "zero_phonon_line_eV": 2.29, "relaxation_energy_eV": 0.83, "mean_phonon_energy_meV": 69, "huang_rhys_factor": 12.0, "classical_barrier_to_nonradiative_capture_eV": 0.65, "emission_peak_if_radiative_eV": 1.47, "emission_width_at_300_K_eV": 0.6}}, "structure": {"cell": {"a": 5.785, "c": 7.1}, "sites": [["Ba", "1a", 0, 0, 0], ["Ba", "2d", "1/3", "2/3", 0.3331], ["Mg", "1b", 0, 0, 0.5], ["Nb", "2d", "1/3", "2/3", 0.8212], ["O", "3e", 0.5, 0, 0], ["O", "6i", 0.1718, 0.8282, 0.6745]], "relaxed_in": "r²SCAN", "starting_structure": "a measured one from the Crystallography Open Database"}, "ground_state": {"method": "r²SCAN", "program": "our DFT code", "energy_above_hull_meV_per_atom": 0, "magnetic_order": "none"}, "notes_on_the_results": {"notes": ["Aligned by the mean electrostatic potential, HSE06's valence-band top lies 0.74 eV below r²SCAN's, and its conduction-band bottom 0.30 eV above r²SCAN's, whose gap is 3.24 eV with the supercell's settings. Unless it is said below, a deep level stays put while those edges move, so its depth changes by that edge's shift.", "The formation energies and levels are from single points in our DFT code with r²SCAN, at the same k-point, on the structures that VASP relaxed: the perfect cell's and the defect's at charges of +3, +2, +1, 0 and −1. The elements' energies are our DFT code's too, as the chemical potentials are. The structures, the spins, the orbitals that decide which states count and the relaxation that follows a capture are VASP's. So are r²SCAN's own gap and band edges above.", "At a charge of +1, with four unpaired electrons and 77% of the atoms' spin on one Co, it has 6 O at 1.94 to 2.09 Å, where Mg had 6 O at 2.12 Å. At a charge of 0, with three unpaired electrons and 88% of the atoms' spin on one Co, it has 6 O at 2.09 to 2.14 Å, where Mg had 6 O at 2.12 Å. At a charge of +2, with three unpaired electrons and 76% of the atoms' spin on one Co, it has 6 O at 1.76 to 2.10 Å, where Mg had 6 O at 2.12 Å. At a charge of +3, with two unpaired electrons and 59% of the atoms' spin on one Co, it has 6 O at 1.77 to 1.99 Å, where Mg had 6 O at 2.12 Å. At a charge of −1, with two unpaired electrons and 76% of the atoms' spin on one Co, it has 6 O at 2.11 Å, where Mg had 6 O at 2.12 Å.", "At a charge of +1 the defect can capture an electron from the conduction-band bottom, which frees 2.29 eV. The atoms then move, by 1.9 amu^½ Å in mass-weighted distance, and give 0.83 eV to phonons, so the emission peaks at 1.47 eV. Of that relaxation, 0.27 eV is the correction for the cell's size, mostly for the ions' polarisation beyond it. The motion and its forces are only those within the cell. By the forces that set off that motion, the phonons' mean energy is 69 meV, and so the Huang–Rhys factor is 12. That makes the band 0.56 eV wide at half its height in the cold, and 0.60 eV at 300 K. The two states' parabolas cross 0.65 eV up, which is the classical barrier to capture without light. Any error in HSE06's gap passes into these energies. Stiff modes rule the phonons' mean energy, so the Huang–Rhys factor is a lower bound. This isn't the light of a transition within Co's own d or f shells, which wasn't calculated. In our tests in GaN, this method's emission peaks were 0.15 to 0.9 eV too low.", "O₂ is taken as no richer than at 1000 K and 1 bar, and all else is at 0 K. With the Fermi level less than 1.99 eV above the valence-band top, or less than 0.66 eV below the conduction-band bottom, its energy is below zero, so it would form until it had pushed the Fermi level back. When neutral it costs about nothing, so it mixes freely with the host."]}, "run_times": {"this_property": ["Our DFT code, r²SCAN single point, 7 runs: from 8 s (15 atoms, 4×4×4 k-mesh) to 97 s (90 atoms, 1 k-point, spin-polarised) on 4 vCPUs, summing to 6.6 min.", "Our DFT code, HSE06 single point with band energies (15 atoms, 36 k-points, bands at 2 k-points): 39 s on 16 vCPUs (AMD EPYC).", "Our DFT code, r²SCAN single point with band energies (15 atoms, 100 k-points, bands at 4 k-points): 9 s on 4 vCPUs (AMD EPYC).", "Our DFT code, r²SCAN DFPT Γ-point phonons, permittivity and Born charges with their ground state (15 atoms, 4×4×4 k-mesh, further k-points of its own for the field's response): 44 s on 16 vCPUs (Intel Xeon).", "pydefect, finite-size charge corrections, 29 runs: 2 to 4 s each on 4 vCPUs, summing to 70 s.", "Its runs, timed or not, include those on the perfect crystal, and any on an element, but not those behind its hull of competing phases."]}}